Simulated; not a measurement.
{"formula": "C6H13O3PSe", "space_group": "Cc", "property": "spin–orbit splittings at the band edges", "method": {"name": "r²SCAN with spin–orbit coupling", "program": "dft", "known_error": "In our tests on 11 semiconductors with no atom heavier than tellurium, r²SCAN's split-off energies were typically 5% under the measured ones (in Carrier and Wei, arXiv:cond-mat/0403409), while its gaps are usually too narrow, and its spin splittings have had only one test against measurement (Sakano et al., arXiv:1205.3005)."}, "notes": ["The bands, and so the gap, were made self-consistent with spin–orbit coupling, with no atom moved.", "Coordinates of k are in the reciprocal axes of the conventional cell.", "The remaining notes are on the crystal's structure and ground state.", "In a crystal of molecules, the gap in r²SCAN+rVV10 was typically 35 to 45% narrower than by G₀W₀ in our tests."], "structure": {"cell": {"a": 9.184, "b": 9.3, "c": 11.185, "beta": 100.69}, "sites": [["C", "4a", 0, 0.0193, 0], ["C", "4a", 0.0265, 0.4646, 0.275], ["C", "4a", 0.0897, 0.0627, 0.607], ["C", "4a", 0.1027, 0.1189, 0.9459], ["C", "4a", 0.3751, 0.3963, 0.5413], ["C", "4a", 0.437, 0.4111, 0.9007], ["H", "4a", 0.0252, 0.1522, 0.3729], ["H", "4a", 0.0183, 0.127, 0.6536], ["H", "4a", 0.0528, 0.4449, 0.8367], ["H", "4a", 0.039, 0.1865, 0.8755], ["H", "4a", 0.1245, 0.3994, 0.2729], ["H", "4a", 0.1728, 0.1322, 0.5777], ["H", "4a", 0.1845, 0.0571, 0.9078], ["H", "4a", 0.3009, 0.4704, 0.5765], ["H", "4a", 0.3119, 0.3368, 0.4648], ["H", "4a", 0.3594, 0.3387, 0.9334], ["H", "4a", 0.3777, 0.468, 0.821], ["H", "4a", 0.4182, 0.3195, 0.613], ["H", "4a", 0.4382, 0.1005, 0.7996], ["P", "4a", 0.2716, 0.1537, 0.1587], ["O", "4a", 0.1662, 0.0358, 0.1995], ["O", "4a", 0.1822, 0.2189, 0.0364], ["O", "4a", 0.3138, 0.2632, 0.2536], ["Se", "4a", 0.4627, 0.0364, 0.1079]], "relaxed_in": "r²SCAN+rVV10", "starting_structure": "a measured one from the Crystallography Open Database"}, "values": {"r²SCAN_gap_without_the_coupling_eV": 4.56, "r²SCAN_gap_with_the_coupling_eV": 4.55, "valence_top_at": "near k = (0, 0.42, 0.04)", "conduction_bottom_at": "near k = (0.21, 0, −0.13)", "valence_spin_splitting_meV": 6, "conduction_spin_splitting_meV": 11}, "ground_state": {"method": "r²SCAN+rVV10", "program": "dft", "energy_above_hull_meV_per_atom": 116, "magnetic_order": "none"}, "notes_on_the_results": {"notes": ["Without the coupling, neither edge is a threefold level that lies clear of the other bands, so no split-off energy is given.", "Spins at the valence edge: the band's two branches lie 5.6 meV apart. The edge is a valley away from the k-points at which time reversal makes them meet, so it has no linear coefficient.", "Spins at the conduction edge: the band's two branches lie 11 meV apart. The edge lies 0.149 Å⁻¹ from Γ, where time reversal makes them meet, and 12 meV lower than the band there. That is more than the splitting, so the edge has been moved by something else, and no linear coefficient describes it. Close to Γ the band's branches part by 2αk, with α of 0.05 eV Å along [1 0 −1], under 0.05 along [0 1 0], and next to nothing at right angles to both, which doesn't count as the edge's."]}, "run_times": {"this_property": ["r²SCAN single point, 2 runs (48 atoms): 8 s (24 k-points) and 17 s (96 k-points) on 16 vCPUs (AMD EPYC).", "r²SCAN single point with band energies, 4 runs (48 atoms, 24 k-points): from 10 s (bands at 10 k-points) to 20 s (bands at 52 k-points) on 16 vCPUs (AMD EPYC), summing to 55 s.", "r²SCAN+SOC single point with band energies (48 atoms, 24 k-points, with a search for the band edges over many further k-points): 1.9 min on 16 vCPUs (AMD EPYC).", "Together these used 51 vCPU-minutes."]}}